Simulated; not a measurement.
{"formula": "AgAuGa4", "space_group": "P4/mmm", "property": "Bader charges", "method": {"name": "r²SCAN, with Bader's analysis of the density", "program": "our DFT code", "known_error": "In our tests on over 100 crystals, our DFT code's and VASP's mean charges of an element differed by 0.01 e in the median, and by about 0.3 e at most, in perchlorates, where our DFT code's match a calculation with all the electrons."}, "notes": ["A Bader charge is not an oxidation state: in a salt it's usually smaller, and in an alloy it also counts how the atoms share the space.", "Our own script averages the atoms' charges, and gives any maximum of the density on a bond between two like atoms of a non-metal or metalloid to those atoms.", "Electrons between the atoms, as in an electride, count as an atom's unless the density has a maximum there.", "The values leave out spin–orbit coupling."], "values": {"mean_charges_e": {"Ag": -0.61, "Au": -1.1, "Ga": 0.43}, "mean_basin_volumes_Å3": {"Ag": 20.9, "Au": 24.4, "Ga": 17.3}}, "structure": {"cell": {"a": 4.326, "c": 6.117}, "sites": [["Ag", "1a", 0, 0, 0], ["Au", "1d", 0.5, 0.5, 0.5], ["Ga", "4i", 0, 0.5, 0.2516]], "relaxed_in": "r²SCAN", "starting_structure": "a calculated one from the Alexandria database"}, "ground_state": {"method": "r²SCAN", "program": "our DFT code", "energy_above_hull_meV_per_atom": 45, "magnetic_order": "none"}, "run_times": {"this_property": ["Our DFT code, r²SCAN single point with Bader charges (6 atoms, 768 k-points): 20 s on 4 vCPUs (AMD EPYC)."]}}